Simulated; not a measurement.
{"formula": "Ba3Sr2InAl5", "space_group": "P-6m2", "property": "Bader charges", "method": {"name": "r²SCAN, with Bader's analysis of the density", "program": "our DFT code", "known_error": "In our tests on over 100 crystals, our DFT code's and VASP's mean charges of an element differed by 0.01 e in the median, and by about 0.3 e at most, in perchlorates, where our DFT code's match a calculation with all the electrons."}, "notes": ["Sites are numbered by element in the order of the structure's list, and are given only where an element's atoms differ by 0.05 e or more.", "A Bader charge is not an oxidation state: in a salt it's usually smaller, and in an alloy it also counts how the atoms share the space.", "Our own script averages the atoms' charges, and gives any maximum of the density on a bond between two like atoms of a non-metal or metalloid to those atoms."], "caution": "Some of these results are doubtful; see the notes after them.", "values": {"mean_charges_e": null}, "structure": {"cell": {"a": 6.053, "c": 11.076}, "sites": [["Ba", "1a", 0, 0, 0], ["Ba", "2h", "1/3", "2/3", 0.3311], ["Sr", "2i", "2/3", "1/3", 0.2028], ["In", "1c", "1/3", "2/3", 0], ["Al", "2g", 0, 0, 0.3217], ["Al", "3k", 0.8213, 0.1787, 0.5]], "relaxed_in": "r²SCAN", "starting_structure": "a calculated one from the Open Quantum Materials Database"}, "ground_state": {"method": "r²SCAN", "program": "our DFT code", "energy_above_hull_meV_per_atom": 30, "magnetic_order": "antiferromagnetic", "kind_of_order_is_decided_in_this_method": false}, "notes_on_the_results": {"notes": ["A run for this analysis departs from the ground state's: a moment differs by 0.21 μB. So one of the two isn't converged, or they are in different states. For that reason its figures, which follow, don't count as the crystal's values.", "Bader charges, in e, as each element's mean: Ba +0.99, Sr +1.23, In −2.01 and Al −0.69.", "Where an element's atoms differ, their charges by site are: Al1 −0.93 and Al2 −0.53.", "The atoms' regions have mean volumes, in Å³, of: Ba 30.5, Sr 25.6, In 63.2 and Al 29.1.", "The remaining notes are on the crystal's structure and ground state.", "The magnetic order is undecided, since the lowest states are too close to rank with confidence. Only some starts reach its moments, and DFT often gives such a metal moments that the real one lacks, so this one's may not be real."]}, "run_times": {"this_property": ["Our DFT code, r²SCAN single point with Bader charges, 2 runs (22 atoms, 192 k-points, spin-polarised): 47 to 72 s each on 16 vCPUs (AMD EPYC)."]}}